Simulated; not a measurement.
{"formula": "LaAgO3", "space_group": "Pbcm", "property": "lattice thermal conductivity", "of": {"temperature_K": 600}, "method": {"name": "the phonons' Boltzmann equation with three-phonon, four-phonon and isotope scattering, and wave-like tunnelling between branches, on forces from r²SCAN", "program": "The DFT code, phono3py 4.13 and FourPhonon 1.3, with our own scripts for the force constants", "known_error": "In our test of r²SCAN near 300 K on 7 crystals with such strongly damped phonons, it was typically a factor of 1.4 from the measured value, and mostly too low."}, "notes": ["The crystal is taken as perfectly ordered, and any mixing of its elements on one kind of site, as in a solid solution, would usually lower the conductivity, and greatly if their masses differ widely.", "The conductivity is a mean over directions, for the perfect lattice as it is at 0 K, whether or not that survives to this temperature.", "The force constants were fitted to the forces in 70 randomly displaced supercells, with Born charges found by perturbation theory with r²SCAN.", "The strongest bonds set the cubic forces' share, which says little of a loosely held atom.", "The carriers' medians are weighted by the heat that each mode carries, and that of the free path needn't be the product of the other two. These medians follow whichever modes still carry the heat, so more scattering can raise them.", "Branches are counted from the lowest at each wavevector.", "The phonons' mesh has 351 wavevectors, and a listed mode's share of the heat is that of all its equivalent wavevectors together. The modes nearest Γ also stand for the longer waves that the mesh misses, so their shares, and those of the lowest frequencies, depend on the mesh.", "Tunnelling between branches is in the conductivity, and is left out of the shares of the heat and of the medians.", "An element's sites are numbered in the order in which the structure lists them.", "Wavevectors q are in the reciprocal axes of the conventional cell.", "The remaining notes are on the crystal's structure and ground state.", "In our tests on oxides and fluorides of Cu or Ag that is beyond divalent, the gap in r²SCAN was typically 45 to 65% narrower than HSE06's, which may itself be too wide."], "caution": "Some of these results are doubtful; see the notes after them.", "structure": {"cell": {"a": 4.018, "b": 13.094, "c": 5.7}, "sites": [["Ag", "4d", 0.0773, 0.1721, 0.25], ["La", "4d", 0.2623, 0.9182, 0.25], ["O", "4c", 0.8305, 0.25, 0], ["O", "8e", 0.255, 0.0796, 0.0068]], "relaxed_in": "r²SCAN", "starting_structure": "a calculated one from the Open Quantum Materials Database"}, "values": {"conductivity_W_per_m_K": 3.7, "conductivity_by_axis_W_per_m_K": {"a": 3.2, "b": 3.0, "c": 4.9}, "isotopically_pure_conductivity_W_per_m_K": 3.7, "conductivity_in_100_nm_grains_W_per_m_K": 2.6, "conductivity_by_axis_within_one_100_nm_grain_W_per_m_K": {"a": 1.9, "b": 2.1, "c": 3.6}, "frequency_below_which_heat_is_carried_in_100_nm_grains_cm-1": {"50%": 66, "90%": 192}, "percent_of_heat_by_the_lowest_three_branches_in_100_nm_grains": 52, "lattice_thermal_diffusivity_mm2_per_s": 1.4, "isochoric_heat_capacity_MJ_per_m3_K": 2.61, "heat_carriers": {"median_free_path_nm": 31, "median_speed_km_per_s": 2.6, "median_lifetime_ps": 10, "percent_of_heat_capacity_that_carries_half_the_heat": 0.58}, "frequency_below_which_heat_is_carried_cm-1": {"50%": 49, "90%": 141}, "percent_of_heat_by_frequency_cm-1": {"0 to 50": 51, "50 to 100": 32, "100 to 150": 7, "150 to 200": 3, "200 to 250": 1, "250 to 300": 1, "over 300": 5}, "percent_of_heat_by_branch": {"1": 22, "2": 27, "3": 16, "4": 6, "5": 8, "6": 3, "7 to 60": 18}, "modes_that_carry_the_most_heat": [{"branch": 2, "at": "q = (1/13, 0, 0)", "equivalent_wavevectors": 2, "frequency_cm-1": 17, "speed_km_per_s": 2.6, "lifetime_ps": 180, "percent_of_heat": 4.7}, {"branch": 3, "at": "q = (0, 0, 1/9)", "equivalent_wavevectors": 2, "frequency_cm-1": 42, "speed_km_per_s": 6.3, "lifetime_ps": 30, "percent_of_heat": 4.5}, {"branch": 1, "at": "q = (0, 1/3, 0)", "equivalent_wavevectors": 2, "frequency_cm-1": 23, "speed_km_per_s": 2.7, "lifetime_ps": 89, "percent_of_heat": 3.7}, {"branch": 2, "at": "q = (1/13, 1/3, 1/9)", "equivalent_wavevectors": 8, "frequency_cm-1": 38, "speed_km_per_s": 2.9, "lifetime_ps": 29, "percent_of_heat": 3.3}, {"branch": 2, "at": "q = (1/13, 0, 1/9)", "equivalent_wavevectors": 4, "frequency_cm-1": 27, "speed_km_per_s": 2.9, "lifetime_ps": 56, "percent_of_heat": 3.2}, {"branch": 3, "at": "q = (1/13, 0, 0)", "equivalent_wavevectors": 2, "frequency_cm-1": 30, "speed_km_per_s": 4.5, "lifetime_ps": 37, "percent_of_heat": 2.7}, {"branch": 3, "at": "q = (1/13, 0, 1/9)", "equivalent_wavevectors": 4, "frequency_cm-1": 49, "speed_km_per_s": 5.4, "lifetime_ps": 12, "percent_of_heat": 2.5}, {"branch": 1, "at": "q = (0, 1/3, 1/9)", "equivalent_wavevectors": 4, "frequency_cm-1": 28, "speed_km_per_s": 2.6, "lifetime_ps": 42, "percent_of_heat": 2.3}], "heat_capacity_weighted_anharmonic_linewidth_percent_of_frequency": 4.0, "cubic_forces_at_classical_thermal_displacements_percent_of_harmonic": 22, "four_phonon_percent_of_heat_carrying_phonons_scattering": 7, "tunnelling_percent_of_conductivity": 10}, "ground_state": {"method": "r²SCAN", "program": "dft", "energy_above_hull_meV_per_atom": 0, "magnetic_order": "none"}, "notes_on_the_results": {"notes": ["The conductivity would be 7% higher without four-phonon scattering, and unchanged in the relaxation-time approximation.", "Our own correction for the longest sound waves, which phono3py's mesh samples poorly, gives 15% of the conductivity.", "The grains' walls are taken to scatter every phonon. The conductivity in grains includes 0.37 W/(m K) of tunnelling, which was calculated again with the walls' scattering added to the modes' widths. The values by axis within one grain include tunnelling.", "Tunnelling isn't calculated again for the mean values without four-phonon scattering and with one isotope of each element, but is held at 0.36 W/(m K).", "By the fitted force constants, the lowest optical mode at Γ is 60 cm⁻¹, moving the atoms mostly along a, with 72% of its kinetic energy on La, 16% on Ag and 12% on O (11% on O2); and the lowest mode of the waves that double the cell, at q = (0, 1/2, 0), is 35 cm⁻¹, moving the atoms mostly along a, with 51% of its kinetic energy on La, 34% on Ag and 15% on O (10% on O2). Under 40 cm⁻¹ the fit can be off by tens of cm⁻¹, and can hide a weak instability. A mode can be low because its atoms are heavy, so these shares needn't show which atom is held most loosely.", "At 600 K its phonons are strongly damped. Heat then also shifts their frequencies, which is left out, and can change the value by a third or more.", "A separate calculation of its harmonic spectrum, by frozen waves, found no imaginary mode at its own wavevectors.", "The remaining notes are on the crystal's structure and ground state.", "Learned potentials relaxed some other structures of this formula and put them higher, and DFT didn't calculate them, so one may still be lower."]}, "run_times": {"this_property": ["Drawing of randomly displaced supercells: 2 s on 4 vCPUs (AMD EPYC).", "r²SCAN single point, 74 runs: from 12 s (60 atoms, 8 k-points) to 79 s (100 atoms, 16 k-points) on 16 vCPUs, summing to 34 min.", "r²SCAN DFPT permittivity and Born charges with their ground state (20 atoms, 48 k-points, further k-points of its own for the field's response): 44 s on 16 vCPUs (AMD EPYC).", "phono3py and FourPhonon, phonon Boltzmann transport with three-phonon scattering and randomly sampled four-phonon processes, after a fit of force constants to given forces (20 atoms, 351 three-phonon q-points): 4.4 min on 16 vCPUs (AMD EPYC).", "Together these used 10 vCPU-hours."]}}